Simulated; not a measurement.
{"formula": "NpAm6O12", "space_group": "R-3", "property": "band gap", "method": {"name": "HSE06, without phonons or spin–orbit coupling", "program": "our DFT code", "known_error": "We have no test on such magnets, and in our tests on four magnetic dioxides of actinides HSE06 missed the measured gap by 0.3 eV on average."}, "notes": ["The least direct gap is taken within one spin.", "With americium this gap may depend on the code: in our one test, of its diiodide, VASP's was 0.4 eV narrower than our DFT code's.", "HSE06's band edges were sought on its k-mesh, at points where the ground state's bands lie at or near their edges, and where its own levels pointed to a narrower gap. So a place that symmetry doesn't fix is usually taken from those bands, and is only rough.", "HSE06 with spin–orbit coupling isn't set up here for magnets.", "Spin–orbit coupling, which is left out, splits a partly filled f shell, and may change this gap markedly.", "Coordinates of k are in the reciprocal axes of the conventional cell.", "The remaining notes are on the crystal's structure and ground state.", "Nearly all the compounds of Am from which the hull is built are copies of like elements' compounds, so a missing competing phase is likelier than usual.", "A partly filled 5f shell has several states in r²SCAN, and a calculation can end in one that is up to 0.1 eV per atom above the lowest, with another gap and another ranking of the magnetic orders. In our tests against measurement, r²SCAN bound trivalent americium too weakly, by about 0.8 eV for each Am atom, and tetravalent by 0.4. So it can make americium divalent where it really isn't.", "The ground state's moments on neptunium and americium are the spins alone, without the orbital moments that spin–orbit coupling brings. The real moments on neptunium and americium, and their order, may be quite different, or they may vanish.", "The ground state's two gaps alone don't show whether spin–orbit coupling has inverted the bands.", "r²SCAN can choose the wrong magnetic order, or give one to a crystal that really has none."], "values": {"band_gap_eV": 1.33, "gap_type": "indirect", "valence_top_at": "near k = (0.08, 0.51, 0.42)", "conduction_bottom_at": "zone-boundary point k = (0.5, 0.5, 0)", "least_direct_gap_eV": 1.38, "least_direct_gap_at": "near k = (0.08, 0.51, 0.42)", "band_gap_with_spin_orbit_eV": null}, "structure": {"cell": {"a": 10.136, "c": 9.7}, "sites": [["Np", "3a", 0, 0, 0], ["Am", "18f", 0.0459, 0.256, 0.6505], ["O", "18f", 0.0316, 0.2247, 0.4], ["O", "18f", 0.0419, 0.1975, 0.8914]], "relaxed_in": "r²SCAN", "starting_structure": "a guess, made by putting other elements into another crystal's structure, with its cell estimated from like compounds, by learned potentials and a fit to DFT's volumes"}, "ground_state": {"method": "r²SCAN", "program": "our DFT code", "energy_above_hull_meV_per_atom": 0, "band_gap_eV": 0.12, "band_gap_with_spin_orbit_eV": 0.06, "magnetic_order": "ferromagnetic"}, "notes_on_the_results": {"notes": ["Both edges belong to the majority spin.", "The remaining notes are on the crystal's structure and ground state.", "r²SCAN puts the filled 5f levels of neptunium and americium too high and the empty ones too low, so the real gap may be much wider than r²SCAN's, as it was by 1.5 to 2 eV in our tests of three dioxides."]}, "run_times": {"this_property": ["Our DFT code, HSE06 single point with band energies, 2 runs (19 atoms, 3×3×3 k-mesh, bands at 6 k-points, spin-polarised): 6.0 to 6.7 min each on 16 vCPUs (Intel Xeon).", "Our DFT code, PBEsol+U single point, 2 runs (19 atoms, 3×3×3 k-mesh, spin-polarised): 47 to 54 s each on 4 vCPUs (Intel Xeon).", "Our DFT code, PBEsol+U search for the lowest filling of the orbitals (19 atoms, 3×3×3 k-mesh, spin-polarised, light settings): 13 min on 4 vCPUs (Intel Xeon).", "Together these used 4.3 vCPU-hours."]}}